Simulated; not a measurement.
{"formula": "SnO(SO4)", "space_group": "C2/c", "property": "elastic stiffness", "method": {"name": "r²SCAN, from the stresses under strains of about 1% with the atoms relaxed, at 0 K", "program": "dft", "known_error": "In our tests of r²SCAN on semiconductors and insulators without moments, the bulk modulus was typically 6% from the measured one (167 crystals), and the shear modulus 4%, mostly too high (57)."}, "notes": ["The constants are the independent ones, in Voigt's notation, with x along a and y in the plane of a and b.", "The first three moduli are a polycrystal's, as Hill's means of Reuss's and Voigt's bounds, and they give the sound speeds and the Debye temperature. The hydrostatic bulk modulus is a single crystal's, in the limit of zero pressure. The minimum conductivity is Cahill's estimate of what vibrations alone would carry in the same solid fully disordered, at high temperature, and isn't the crystal's.", "An elastically stable crystal can still have unstable vibrations.", "The values leave out spin–orbit coupling.", "The remaining notes are on the crystal's structure and ground state.", "The gap in r²SCAN is typically 20 to 30% too narrow, by our tests."], "caution": "Some of these results are doubtful; see the notes after them.", "structure": {"cell": {"a": 6.978, "b": 8.288, "c": 7.085, "beta": 115.76}, "sites": [["Sn", "4a", 0, 0, 0], ["S", "4e", 0, 0.3361, 0.25], ["O", "4e", 0, 0.9103, 0.25], ["O", "8f", 0.0891, 0.2345, 0.1355], ["O", "8f", 0.1696, 0.4394, 0.4004]], "relaxed_in": "r²SCAN", "starting_structure": "a calculated one from the Alexandria database"}, "values": {"bulk_modulus_GPa": 67.2, "shear_modulus_GPa": 32.3, "young_modulus_GPa": 83.4, "poisson_ratio": 0.29, "elastically_stable": true, "elastic_constants_GPa": {"C11": 96.5, "C12": 52.7, "C13": 46.0, "C22": 88.9, "C23": 34.6, "C33": 177, "C44": 17.3, "C55": 74.0, "C66": 24.2, "C15": 16.1, "C25": 22.4, "C35": -30.6, "C46": -0.9}, "density_g_per_cm3": 4.15, "hydrostatic_bulk_modulus_GPa": 64.5, "bulk_modulus_bounds_GPa": [64.5, 69.9], "shear_modulus_bounds_GPa": [26.2, 38.4], "universal_anisotropy_index": 2.4, "bulk_over_shear_modulus": 2.08, "young_moduli_along_x_y_z_GPa": [59.9, 55.4, 130], "linear_compressibilities_along_x_y_z_per_TPa": [5.47, 7.79, 2.25], "longitudinal_sound_speed_km_per_s": 5.15, "transverse_sound_speed_km_per_s": 2.79, "mean_sound_speed_km_per_s": 3.11, "debye_temperature_K": 392, "minimum_lattice_thermal_conductivity_W_per_m_K": 1.1}, "ground_state": {"method": "r²SCAN", "program": "dft", "energy_above_hull_meV_per_atom": 24, "magnetic_order": "none"}, "notes_on_the_results": {"notes": ["The crystal is so anisotropic that its polycrystal's shear modulus, and what follows from that, is only a rough guide."]}, "run_times": {"this_property": ["r²SCAN relaxation in a fixed cell for the elastic constants, 9 runs (14 atoms, 120 k-points): from 7 s (1 step) to 19 s (7 steps) on 16 vCPUs (AMD EPYC), summing to 2.0 min."]}}